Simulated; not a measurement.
{"formula": "Na3AsS3", "space_group": "P2_13", "property": "point defect", "of": {"defect": "Ge on As's site"}, "method": {"name": "r²SCAN supercell at one k-point, searched from several starting structures in PBEsol, corrected for its size, and set against HSE06's band edges", "program": "VASP 6.6.1, with our DFT code for the band edges and the permittivity, and pydefect 0.10.1 for the correction"}, "notes": ["Charges from +1 to −1 were calculated, in a supercell of 56 atoms whose images lie 12.1 Å apart. There, at one mean-value k-point, away from Γ, VASP relaxed eight defect structures with PBEsol, and then, with r²SCAN, the best at each charge that the defect held. A relaxation stops, often at its first step in the second functional, once it is predicted to gain under 4 meV more in the first or 8 meV in the second, and that gain is counted. One that runs out of steps may have up to 50 meV left. The size correction (after Kumagai and Oba) uses a static permittivity of 9.9.", "The remaining notes are on the crystal's structure and ground state.", "The gap in r²SCAN is typically 20 to 30% too narrow, by our tests."], "caution": "Some of these results are doubtful; see the notes after them.", "structure": {"cell": {"a": 8.533}, "sites": [["Na", "4a", 0.0814, 0.0814, 0.0814], ["Na", "4a", 0.3115, 0.3115, 0.3115], ["Na", "4a", 0.8183, 0.8183, 0.8183], ["As", "4a", 0.5278, 0.5278, 0.5278], ["S", "12b", 0.0016, 0.2245, 0.3948]], "relaxed_in": "r²SCAN", "starting_structure": "a measured one from the Crystallography Open Database"}, "values": {"host_band_gap_eV": 3.43, "stable_charges": [1, 0, -1], "transition_levels": [{"charges": "+1/0", "above_valence_band_eV": 1.07, "below_conduction_band_eV": 2.36}, {"charges": "0/-1", "above_valence_band_eV": 1.58, "below_conduction_band_eV": 1.85}], "formation_energy_with_fermi_level_at_valence_band_top_eV": {"+1": -0.03, "0": 1.04, "-1": 2.62}, "formation_energy_with_fermi_level_in_mid_gap_eV": 0.9, "growth_for_these_energies": {"favours_the_defect": "most", "chemical_potentials_from_elements_at_0_K_eV": {"Ge": -0.76, "As": 0.0}, "in_equilibrium_with": ["elemental As", "solid Na₄GeS₄ (structure by analogy)"]}, "unpaired_electrons": {"+1": 0, "0": 1, "-1": 0}, "capture_of_a_carrier": {"charge_before": 0, "captures": "electron", "zero_phonon_line_eV": 1.85, "relaxation_energy_eV": 0.92, "mean_phonon_energy_meV": 33, "huang_rhys_factor": 27.9, "classical_barrier_to_nonradiative_capture_eV": 0.24, "emission_peak_if_radiative_eV": 0.94, "emission_width_at_300_K_eV": 0.55}}, "ground_state": {"method": "r²SCAN", "program": "our DFT code", "energy_above_hull_meV_per_atom": 0, "magnetic_order": "none"}, "notes_on_the_results": {"notes": ["Aligned by the mean electrostatic potential, HSE06's valence-band top lies 0.34 eV below r²SCAN's, and its conduction-band bottom 0.21 eV above r²SCAN's, whose gap is 2.88 eV with the supercell's settings. Unless it is said below, a deep level stays put while those edges move, so its depth changes by that edge's shift.", "At a charge of −1, it has 3 S at 2.38 Å, where As had 3 S at 2.26 Å. At a charge of 0, with one unpaired electron and 59% of the atoms' spin on one Ge and one S, it has 3 S at 2.25 Å, where As had 3 S at 2.26 Å. At a charge of +1, it has 3 S at 2.12 Å, where As had 3 S at 2.26 Å, and lies 0.6 Å off the site.", "At a charge of 0 the defect can capture an electron from the conduction-band bottom, which frees 1.85 eV. The atoms then move, by 3.1 amu^½ Å in mass-weighted distance, and give 0.92 eV to phonons, so the emission peaks at 0.94 eV. Of that relaxation, 0.29 eV is the correction for the cell's size, mostly for the ions' polarisation beyond it. The motion and its forces are only those within the cell. By the forces that set off that motion, the phonons' mean energy is 33 meV, and so the Huang–Rhys factor is 28. That makes the band 0.41 eV wide at half its height in the cold, and 0.55 eV at 300 K. The two states' parabolas cross 0.24 eV up, which is the classical barrier to capture without light. Any error in HSE06's gap passes into these energies. Stiff modes rule the phonons' mean energy, so the Huang–Rhys factor is a lower bound. The electron is taken from its band's edge, though by this method it first traps itself in this crystal, by 0.75 eV, which would lower the zero-phonon line by as much. In our tests in GaN, this method's emission peaks were 0.15 to 0.9 eV too low.", "With the Fermi level less than 0.03 eV above the valence-band top, or less than 0.82 eV below the conduction-band bottom, its energy is below zero, so it would form until it had pushed the Fermi level back.", "Only the nearest neighbours are listed, so longer bonds may be left out. HSE06 often makes so wide a gap too narrow, by a few tenths of an eV or, in the widest, by over 2 eV, so levels may lie further from one edge or both than is given, and one just inside the true gap may be missed. The edges' error also passes into the formation energies of charged states, and of those with a shallow or localised carrier.", "The remaining notes are on the crystal's structure and ground state.", "Learned potentials relaxed some other structures of this formula and put them higher, and DFT didn't calculate them, so one may still be lower."], "on_the_method": {"known_error": "Twenty donors' levels were 0.15 eV from measured ones on average, but the seven deeper than 0.1 eV were 0.4 off and the worst 1.4; formation energies were 0.5 eV off for Schottky and Frenkel pairs, nearly all in halides, and a like calculation of neutral oxygen vacancies was 0.8 eV off."}}, "run_times": {"this_property": ["Our DFT code, r²SCAN single point (28 atoms, 3×3×3 k-mesh): 9 s on 4 vCPUs (Intel Xeon 6975P-C).", "Our DFT code, HSE06 single point with band energies (28 atoms, 3×3×3 k-mesh, bands at 2 k-points): 3.1 min on 16 vCPUs (Intel Xeon).", "Our DFT code, r²SCAN single point with band energies (28 atoms, 32 k-points, bands at 4 k-points): 14 s on 4 vCPUs (AMD EPYC).", "Our DFT code, r²SCAN DFPT Γ-point phonons, permittivity and Born charges with their ground state (28 atoms, 32 k-points, further k-points of its own for the field's response): 88 s on 16 vCPUs (AMD EPYC).", "pydefect, finite-size charge corrections, 9 runs: 2 to 4 s each on 4 vCPUs, summing to 31 s.", "Its runs, timed or not, include those on the perfect crystal, and any on an element, but not those behind its hull of competing phases."]}}